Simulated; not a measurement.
{"formula": "HfZrCu2Si4", "space_group": "P4mm", "property": "orbital make-up of the electronic states", "method": {"name": "r²SCAN, with Löwdin's projections of the states", "program": "our DFT code", "known_error": "In our tests on 61 crystals, our DFT code and VASP agreed within 0.05 eV on a centre and 1 point on a share nine times in ten, but another choice of orbitals often changes a share by 10 to 60% of itself, and typically moves a centre by 0.1 eV, or by 0.3 for an early metal's d and 0.7 for a metal's p."}, "notes": ["Our DFT code projects the states on free atoms' orbitals, made orthogonal by Löwdin's method, and our own script averages over energy, so counts and shares are approximate.", "A shell's centre is the mean energy of the middle 80% of its filled states, over all its element's atoms, and its marks are the means around their 10% and 90% points. Its count includes its share of the bonds, so a formally empty shell has one too.", "Energies are from the Fermi level, and states are counted down to −12 eV, or −17 for Hf 5d, Zr 4d and Si 3p. A shell may have gaps between its marks, so its centre is a mean and needn't be a level. Weight in a distant band can pull a mark far out, and the centre too.", "Densities of states are of both spins, and are converged to about 5%, except beside narrow peaks and in dips. Those at the Fermi level are averaged over about 0.1 eV, so beside a steep edge they take in its tail.", "The rest of the states lies in shells that aren't named, such as most elements' outer s, or in no orbital, as between the atoms. Most metals' empty p shells aren't projected on, so their neighbours' counts and shares take in part of that weight.", "These states are calculated without spin–orbit coupling, which would split Hf 5d."], "structure": {"cell": {"a": 3.674, "c": 9.05}, "sites": [["Hf", "1a", 0, 0, 0], ["Zr", "1b", 0.5, 0.5, 0.4687], ["Cu", "2c", 0.5, 0, 0.7378], ["Si", "1a", 0, 0, 0.5701], ["Si", "1b", 0.5, 0.5, 0.9059], ["Si", "2c", 0.5, 0, 0.2325]], "relaxed_in": "r²SCAN", "starting_structure": "a calculated one from the Open Quantum Materials Database"}, "values": {"filled_shells": {"Hf 5d": {"electrons_per_atom": 3.4, "centre_eV": -2.58, "lower_mark_eV": -7.4, "upper_mark_eV": -0.4}, "Zr 4d": {"electrons_per_atom": 3.4, "centre_eV": -2.26, "lower_mark_eV": -6.7, "upper_mark_eV": -0.4}, "Cu 3d": {"electrons_per_atom": 9.7, "centre_eV": -3.66, "lower_mark_eV": -5.0, "upper_mark_eV": -2.2}, "Si 3p": {"electrons_per_atom": 2.9, "centre_eV": -3.26, "lower_mark_eV": -7.3, "upper_mark_eV": -0.8}}, "states_at_the_fermi_level_per_eV_per_atom": 0.35, "mean_states_per_eV_per_atom_in_ranges_from_the_fermi_level": {"−1.5 to 0 eV": 0.56, "−0.3 to 0 eV": 0.47, "0 to 0.3 eV": 0.26, "0 to 1.5 eV": 0.2}, "shares_at_the_fermi_level_percent": {"Si 3p": 35, "Zr 4d": 25, "Hf 5d": 23, "Cu 3d": 9, "the rest": 8}, "states_at_the_fermi_level_per_eV_per_atom_of_its_element": {"Hf 5d": 0.64, "Zr 4d": 0.71, "Cu 3d": 0.13, "Si 3p": 0.24}}, "ground_state": {"method": "r²SCAN", "program": "our DFT code", "energy_above_hull_meV_per_atom": 21, "magnetic_order": "none"}, "notes_on_the_results": {"notes": ["Within 1.5 eV of the Fermi level the density of states, per eV and atom and averaged over about 0.1 eV, is highest (0.80) at the lower end of that range. Within 1.5 eV of the Fermi level it is lowest (0.13) at +0.65 eV."]}, "run_times": {"this_property": ["Our DFT code, r²SCAN single point with density of states (8 atoms, 400 k-points, 2,592-point k-mesh for the density of states): 21 s on 16 vCPUs (AMD EPYC)."]}}